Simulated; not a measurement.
{"formula": "Ca2Rh4GaGe3", "space_group": "P-4m2", "property": "plasma frequency and Fermi velocity", "method": {"name": "r²SCAN", "program": "The DFT code and BoltzTraP2 26.3.1", "known_error": "In our tests on 28 metals, its plasma frequencies missed the measured ones by 13% in the median and were mostly too high, most of all in the magnets Fe and FeSn, at 1.7 and 2.6 times the measured."}, "notes": ["BoltzTraP2 interpolated the bands from 288 irreducible k-points. The sums over the Fermi surface are at 300 K, without spin–orbit coupling. The plasma frequency is Drude's, unscreened. All electrons are taken to have one mean free path λ, which isn't calculated. Correlations that make electrons heavier are left out."], "values": {"plasma_frequency_eV": 4.17, "rms_fermi_velocity_1e5_m_per_s": 5.21, "resistivity_times_mean_free_path_1e-16_ohm_m2": 15.6, "lowest_plasma_frequency_eV": 3.32, "highest_plasma_frequency_eV": 4.54, "resistivity_times_mean_free_path_along_best_axis_1e-16_ohm_m2": 12.9, "resistivity_times_mean_free_path_along_worst_axis_1e-16_ohm_m2": 27.1}, "structure": {"cell": {"a": 4.184, "c": 10.16}, "sites": [["Ca", "2g", 0, 0.5, 0.2487], ["Rh", "1a", 0, 0, 0], ["Rh", "1b", 0.5, 0.5, 0], ["Rh", "2g", 0, 0.5, 0.6321], ["Ga", "1c", 0.5, 0.5, 0.5], ["Ge", "1d", 0, 0, 0.5], ["Ge", "2g", 0, 0.5, 0.8733]], "relaxed_in": "r²SCAN", "starting_structure": "a calculated one from the Alexandria database"}, "ground_state": {"method": "r²SCAN", "program": "dft", "energy_above_hull_meV_per_atom": 38, "magnetic_order": "none"}, "notes_on_the_results": {"notes": ["The plasma frequency is 4.54 eV in the ab plane and 3.32 along c, with a root mean square of 4.17. On their own k-mesh, these sums have 0.44 states per eV and atom at the Fermi level.", "The resistivity times λ is 12.9 × 10⁻¹⁶ Ω m² in the ab plane and 27.1 along c, with a harmonic mean of 15.6."]}, "run_times": {"this_property": ["r²SCAN single point with band energies (10 atoms, 256 k-points, bands at 50 k-points): 25 s on 4 vCPUs (AMD EPYC).", "r²SCAN single point with band energies, 4 runs (10 atoms, 256 k-points): from 15 s (bands at 126 k-points) to 29 s (bands at 320 k-points) on 16 vCPUs (AMD EPYC), summing to 90 s.", "BoltzTraP2, band interpolation and Boltzmann transport, 3 runs (10 atoms, 9 bands): from 5 s (50 irreducible k-points) to 6 s (288 irreducible k-points) on 4 vCPUs (AMD EPYC), summing to 16 s.", "Together these used 27 vCPU-minutes."]}}